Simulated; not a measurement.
{"formula": "La2Ir5P2", "space_group": "P4/mmm", "property": "Mössbauer parameters", "of": {"nucleus": "193Ir"}, "method": {"name": "r²SCAN", "program": "dft", "known_error": "These runs use's own PAW data, which differ from the ground state's."}, "notes": ["Spin–orbit coupling is left out, which can move the gradients at and beside Ir. In our tests it moved some heavy elements' by next to nothing, and Bi's in Bi₂Se₃ by over half."], "values": {"sites": {"Ir1": {"isomer_shift_mm_per_s": -0.57, "quadrupole_splitting_mm_per_s": -1.51, "Vzz_1e21_V_per_m2": -9.76, "asymmetry": 0, "Vzz_axis": "along c (towards a neighbouring P)"}, "Ir2": {"isomer_shift_mm_per_s": -0.07, "quadrupole_splitting_mm_per_s": -1.66, "Vzz_1e21_V_per_m2": -9.94, "asymmetry": 0.73, "Vzz_axis": "at right angles to c"}}, "mean_isomer_shift_mm_per_s": -0.17}, "structure": {"cell": {"a": 4.149, "c": 9.173}, "sites": [["La", "1a", 0, 0, 0], ["La", "1b", 0, 0, 0.5], ["Ir", "1c", 0.5, 0.5, 0], ["Ir", "4i", 0, 0.5, 0.2395], ["P", "2h", 0.5, 0.5, 0.3502]], "relaxed_in": "r²SCAN", "starting_structure": "a calculated one from the Alexandria database"}, "ground_state": {"method": "r²SCAN", "program": "dft", "energy_above_hull_meV_per_atom": 143, "magnetic_order": "none"}, "notes_on_the_results": {"notes": ["The parameters are for atoms at rest. Velocities are for the γ ray of 73 keV. The splitting has the sign of eQVzz, for the ground level's tabulated quadrupole moment Q of +751 mb (Stone, IAEA, INDC(NDS)-0833, 2021). A site's number counts its element's sites in the structure's order.", "By Löwdin's projections in the DFT code, Ir1's d orbitals hold 8.11 electrons, and dxy + dx²−y² − (dxz + dyz)/2 − dz² is +0.08, with z along the axis of Vzz; Ir2's d orbitals hold 8.03 electrons, and dxy + dx²−y² − (dxz + dyz)/2 − dz² is +0.24, with z along the axis of Vzz. These counts move charge from anions to cations, so they compare only between sites with like neighbours, and to about 0.03 electron. A positive imbalance makes Vzz more positive, but uneven p orbitals, which aren't counted, often outweigh it.", "The isomer shift is against Ir metal, from the density at the nucleus by a straight line that is fitted to the measured shifts of 7 sites. So few sites make the known error itself unsure, and five of them are complex ions, which we calculated in salts of our own choice."]}, "run_times": {"this_property": ["r²SCAN single point with electric field gradients (9 atoms, 2,352 k-points): 81 s on 4 vCPUs (Intel Xeon).", "r²SCAN single point with electric field gradients on a coarser k-mesh as a check (9 atoms, 1,210 k-points): 68 s on 4 vCPUs (Intel Xeon).", "r²SCAN single point (9 atoms, 576 k-points): 34 s on 4 vCPUs (Intel Xeon).", "Together these used 12 vCPU-minutes."]}}